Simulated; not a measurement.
{"formula": "K2Gd2Sb2Se9", "space_group": "C2/m", "property": "Mössbauer parameters", "of": {"nucleus": "121Sb"}, "method": {"name": "r²SCAN+rVV10", "program": "dft", "known_error": "In our tests its isomer shifts missed 16 measured ones by 0.5 mm/s on average, and its quadrupole couplings missed 83 measured ones of various elements, three of them Sb's, by 10% in the median."}, "notes": ["The parameters are for atoms at rest. Velocities are for the γ ray of 37.13 keV. The coupling is eQVzz, for the ground level's tabulated quadrupole moment Q of −543 mb (Stone, IAEA, INDC(NDS)-0833, 2021). A site's number counts its element's sites in the structure's order.", "The hyperfine field rests on the calculated magnetic order, leaves out its orbital and dipolar parts, and isn't given as a value. At Sb in Pd₂MnSb it was 15% too large (Phys. Rev. C 13, OSTI 7362589).", "The isomer shift is against InSb, from the density at the nucleus by a straight line that is fitted to the measured shifts of 16 sites. In our tests that line put InSb itself at +0.47 mm/s, and not at zero. How well it ranks similar crystals hasn't been tested.", "Spin–orbit coupling is left out, which can move the gradients at and beside Gd and Sb. In our tests it moved some heavy elements' by next to nothing, and Bi's in Bi₂Se₃ by over half.", "The gradients are those of the magnetic state, whose order, uneven filling of the orbitals or slight distortion can give a site a gradient or an asymmetry that the structure's symmetry forbids.", "The remaining notes are on the crystal's structure and ground state.", "Without spin–orbit coupling, a narrow gap in r²SCAN+rVV10 of a compound of Sb, Te, Hg or Tl can be too wide as well as too narrow.", "r²SCAN+rVV10 can choose the wrong magnetic order, or give one to a crystal that really has none."], "structure": {"cell": {"a": 22.82, "b": 8.374, "c": 20.846, "beta": 123.08}, "sites": [["K", "8j", 0.113, 0.2503, 0.4425], ["K", "8j", 0.1711, 0.2477, 0.058], ["Gd", "8j", 0.0898, 0.2507, 0.7984], ["Gd", "8j", 0.2084, 0.2508, 0.2985], ["Sb", "4i", 0.0312, 0, 0.1081], ["Sb", "4i", 0.0757, 0, 0.6086], ["Sb", "4i", 0.4022, 0, 0.3648], ["Sb", "4i", 0.4611, 0, 0.8644], ["Se", "4g", 0, 0.2282, 0], ["Se", "4h", 0, 0.228, 0.5], ["Se", "4i", 0.0091, 0, 0.679], ["Se", "4i", 0.1082, 0, 0.9073], ["Se", "4i", 0.1675, 0, 0.178], ["Se", "4i", 0.1776, 0, 0.3739], ["Se", "4i", 0.1959, 0, 0.8756], ["Se", "4i", 0.1981, 0, 0.5906], ["Se", "4i", 0.2979, 0, 0.4123], ["Se", "4i", 0.3056, 0, 0.1234], ["Se", "4i", 0.3166, 0, 0.6213], ["Se", "4i", 0.3289, 0, 0.8188], ["Se", "4i", 0.3876, 0, 0.0851], ["Se", "4i", 0.4888, 0, 0.32], ["Se", "8j", 0.0528, 0.2574, 0.2214], ["Se", "8j", 0.1688, 0.2571, 0.7214]], "relaxed_in": "r²SCAN+rVV10", "starting_structure": "a measured one from the Crystallography Open Database"}, "values": {"sites": {"Sb1": {"isomer_shift_mm_per_s": -5.29, "quadrupole_coupling_mm_per_s": 5.11, "Vzz_1e21_V_per_m2": -11.7, "asymmetry": 0.22, "Vzz_axis": "at 23° to its shortest bond (to Se)", "contact_hyperfine_field_T": null}, "Sb2": {"isomer_shift_mm_per_s": -5.56, "quadrupole_coupling_mm_per_s": 3.79, "Vzz_1e21_V_per_m2": -8.65, "asymmetry": 0.27, "Vzz_axis": "along a", "contact_hyperfine_field_T": null}, "Sb3": {"isomer_shift_mm_per_s": -4.23, "quadrupole_coupling_mm_per_s": 7.45, "Vzz_1e21_V_per_m2": -17.0, "asymmetry": 0.15, "Vzz_axis": "at 53° to its shortest bond (to Se)", "contact_hyperfine_field_T": null}, "Sb4": {"isomer_shift_mm_per_s": -4.4, "quadrupole_coupling_mm_per_s": 7.3, "Vzz_1e21_V_per_m2": -16.7, "asymmetry": 0.31, "Vzz_axis": "at 60° to its shortest bond (to Se)", "contact_hyperfine_field_T": null}}, "mean_isomer_shift_mm_per_s": -4.87}, "ground_state": {"method": "r²SCAN+rVV10", "program": "dft", "energy_above_hull_meV_per_atom": 0, "magnetic_order": "ferrimagnetic"}, "notes_on_the_results": {"notes": ["At Sb1 the calculation gives a contact hyperfine field of size 0.7 T.", "At Sb2 the calculation gives a contact hyperfine field of size 0.7 T.", "At Sb3 the calculation gives a contact hyperfine field of size 0.6 T.", "At Sb4 the calculation gives a contact hyperfine field of size 0.6 T.", "By Löwdin's projections, Sb1's valence shell holds 1.83 s and 2.52 p electrons, of which the p orbital along the axis of Vzz holds 0.89 electrons, and the two across it 0.81 each on average; Sb3's valence shell holds 1.79 s and 2.58 p electrons, of which the p orbital along the axis of Vzz holds 0.98 electrons, and the two across it 0.80 each on average; Sb4's valence shell holds 1.80 s and 2.56 p electrons, of which the p orbital along the axis of Vzz holds 0.97 electrons, and the two across it 0.79 each on average. These counts move charge from anions to cations, so they compare only between sites with like neighbours, and to about 0.03 electron. In our tests an imbalance of under 0.2 electron followed the gradient poorly. In a few test crystals an s electron was worth about −19 mm/s of shift, and a p electron +1.", "The remaining notes are on the crystal's structure and ground state.", "Its opposed Gd moments are equal, as in an antiferromagnet, and it counts as ferrimagnetic only because no symmetry relates their sites."]}, "run_times": {"this_property": ["r²SCAN+rVV10 single point with electric field gradients (60 atoms, 36 k-points, spin-polarised): 12 min on 16 vCPUs (Intel Xeon).", "r²SCAN+rVV10 single point (60 atoms, 36 k-points, spin-polarised): 23 min on 16 vCPUs (Intel Xeon).", "Together these used 9.3 vCPU-hours."]}}